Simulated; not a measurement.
{"formula": "NpHfSe4", "space_group": "Imma", "property": "electric field gradients and quadrupole couplings", "method": {"name": "r²SCAN+rVV10", "program": "dft", "known_error": "In our tests on 74 crystals, none a known magnet or with a U, 83 quadrupole couplings lay typically 10% from the measured ones, but small ones can be far off, and in four salts with nearly degenerate d orbitals Fe's Mössbauer splittings were mostly 1.6 to 3 times too large."}, "notes": ["The gradients are for atoms at rest. Vzz is the tensor's principal value of largest size. A coupling is the size of eQVzz/h, for the isotope's tabulated quadrupole moment Q (Stone, IAEA, INDC(NDS)-0833, 2021). A site's number counts its element's sites in the structure's order.", "Spin–orbit coupling is left out, which can move the gradients at and beside Np and Hf. In our tests it moved some heavy elements' by next to nothing, and Bi's in Bi₂Se₃ by over half.", "The gradients are those of the magnetic state, whose order, uneven filling of the orbitals or slight distortion can give a site a gradient or an asymmetry that the structure's symmetry forbids. Where it makes a site's atoms differ, the largest is given. An NQR line leaves out the hyperfine field of that order, which would split it.", "The remaining notes are on the crystal's structure and ground state.", "A partly filled 5f shell has several states in r²SCAN, and a calculation can end in one that is up to 0.1 eV per atom above the lowest, with another gap and another ranking of the magnetic orders.", "The ground state's moments on neptunium are the spins alone, without the orbital moments that spin–orbit coupling brings. The real moments on neptunium, and their order, may be quite different, or they may vanish.", "r²SCAN puts the filled 5f levels of neptunium too high and the empty ones too low, so the real gap may be much wider than r²SCAN's.", "With spin–orbit coupling a gap in r²SCAN+rVV10 is usually too narrow, so it needn't be nearer the real one than the gap without.", "r²SCAN+rVV10 can choose the wrong magnetic order, or give one to a crystal that really has none."], "caution": "The crystal's structure or ground state is in some doubt; see the notes after the results.", "structure": {"cell": {"a": 7.57, "b": 8.287, "c": 11.067}, "sites": [["Np", "4a", 0, 0, 0], ["Hf", "4c", 0.25, 0.25, 0.25], ["Se", "8h", 0, 0.0213, 0.2542], ["Se", "8i", 0.2536, 0.25, 0.0088]], "relaxed_in": "r²SCAN+rVV10", "starting_structure": "a calculated one from the Alexandria database"}, "values": {"sites": {"Np": {"Vzz_1e21_V_per_m2": null}, "Hf": {"Vzz_1e21_V_per_m2": 3.14, "asymmetry": 0.49, "Vzz_axis": "at 80° to its shortest bond (to Se)", "isotope": "177Hf", "quadrupole_coupling_size_MHz": 255, "highest_NQR_line_MHz": 53.4}, "Se1": {"Vzz_1e21_V_per_m2": -2.79, "asymmetry": 0.36}, "Se2": {"Vzz_1e21_V_per_m2": 2.85, "asymmetry": 0.29}}}, "ground_state": {"method": "r²SCAN+rVV10", "program": "dft", "energy_above_hull_meV_per_atom": 73, "magnetic_order": "antiferromagnetic"}, "notes_on_the_results": {"notes": ["In 10²¹ V/m², Vzz comes out as −15.0 (asymmetry 0.12) at Np. That isn't given as a value, since the f shell may be partly filled, and this calculation can't be relied on for which of its orbitals are filled.", "The remaining notes are on the crystal's structure and ground state.", "The ground state's band edges weren't searched for again with spin–orbit coupling, so its gap with that may be too wide."]}, "run_times": {"this_property": ["r²SCAN+rVV10 single point with electric field gradients, with its SCF unconverged (24 atoms, 64 k-points, spin-polarised): 13 min on 16 vCPUs (Intel Xeon).", "r²SCAN+rVV10 single point with electric field gradients (24 atoms, 64 k-points, spin-polarised): 14 min on 16 vCPUs (Intel Xeon).", "Together these used 7.1 vCPU-hours."]}}